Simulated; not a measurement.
{"formula": "DyNiSb", "space_group": "F-43m", "property": "the paramagnet's gap, local moments and mass enhancement, from its d electrons' repulsion", "method": {"name": "DFT+DMFT, starting from the crystal as relaxed in r²SCAN", "program": "w2dynamics 1.1.5; Quantum ESPRESSO 7.5; TRIQS 4.0.2", "settings": {"double_counting": "fixed", "kelvin": 600, "anion_u": true}, "run_in": "r²SCAN+DMFT at 600 K with a fixed double counting", "by_quantity": ["band gap: r²SCAN+DMFT at 600 K with a fixed double counting, paramagnetic"], "in_general": "Dynamical mean-field theory solves open d shells' density–density repulsion by quantum Monte Carlo, without magnetic order, spin–orbit coupling or correlations between atoms. It starts from DFT, with a fixed U lowering anions' p levels. U is from linear response (±0.5 eV), and J 70% of the atom's. Gaps are mostly within 1 eV of measurement (Fe₂O₃'s is nearly doubled), γ within about threefold. Some Mott insulators stay metallic. Its bands are r²SCAN's, or PBEsol's if that loop fails, lets a d count run away or loses a high spin. In our tests its gaps on r²SCAN's and PBEsol's bands differed by up to about 0.8 eV, either way. On r²SCAN's its γ was lower in 9 of 10 metals, typically by 15%, and so further below measurement in 8. On r²SCAN's bands over a third of the high-spin oxides of Mn, Fe and Co didn't settle, and so got no values. On PBEsol's, the fluoride MnF₂'s gap is 2 to 4 eV too narrow. Quantum ESPRESSO gives the bands and U. TRIQS gives the orbitals and lattice sums, and w2dynamics the Monte Carlo, which TRIQS repeats. Our own scripts run the loop, fit the self-energy, and derive gaps, masses and γ.", "caveats": ["A broad band may give none, though it holds many states. The gap is found from a self-energy that is continued from imaginary frequencies, so gaps that differ by under about 0.4 eV may differ only by noise.", "Hund's coupling, the double counting and the use of a U on anions were chosen here to suit measured gaps, masses and heat capacities, perhaps including this crystal's.", "Our PAW files hold the 4f electrons of Dy in the core, as those of a trivalent ion, so its 4f moments and levels are left out unless a method treats that shell by name."]}, "structure": {"cell": {"a": 6.308}, "sites": [["Dy", "4a", 0, 0, 0], ["Ni", "4c", 0.25, 0.25, 0.25], ["Sb", "4b", 0.5, 0.5, 0.5]], "relaxed_in": "r²SCAN", "starting_structure": "a measured one from the Crystallography Open Database"}, "values": {"paramagnet's_state_by_DMFT_(insulator_semimetal_bad_metal_damped_metal_or_Fermi_liquid)": "insulator", "paramagnet's_gap_by_DMFT_in_eV": 0.4, "magnetic_ions'_share_of_the_states_at_the_poorer_edge_of_the_gap_by_DMFT_taken_as_0_if_there_is_no_gap_or_a_wide_band_sets_it_in_%": 0, "mass_enhancement_by_DMFT": null, "electronic_heat_capacity_coefficient_γ_by_DMFT_per_formula_unit_in_mJ/(mol_K²)": null, "paramagnet's_largest_lasting_local_moment_along_one_axis_by_DMFT_in_μB": 0, "largest_instantaneous_local_moment_along_one_axis_by_DMFT_in_μB": 0.93}, "notes_on_the_results": {"notes": ["The paramagnet is an insulator, with a gap of 0.4 eV, where the bands have a gap of 0.4 eV. In their nearest 0.5 eV, the main bodies of states are 42% Ni d on the filled side and 29% Ni d on the empty one. They begin 0.3 eV further apart than the gap's edges, so the few states that set it may be of another kind.", "Ni's d shell holds 9.13 electrons with its share of the bonds (9.03 in the bands), and that number fluctuates by ±0.65. Electrons in each orbital: t₂ 1.83 × 3; e 1.82 × 2.", "Ni's moment is 0.93 μB at any instant, as a root mean square along one axis, and 0.00 μB of that lasts rather than being screened. Its d states peak at about −1.6 eV from the middle of the gap. Peaks that lie over 1 eV away are rough, and may merge. A broad band may give none, though it holds many states. The gap is found from a self-energy that is continued from imaginary frequencies, so gaps that differ by under about 0.4 eV may differ only by noise."], "on_the_method": {"caveats": ["In their nearest 0.5 eV, the main bodies of states are 42% Ni d on the filled side and 29% Ni d on the empty one. They begin 0.3 eV further apart than the gap's edges, so the few states that set it may be of another kind."]}}, "run_times": {"this_calculation": ["Quantum ESPRESSO, DFPT@PBEsol linear-response Hubbard U with its ground state (3 atoms, 1 perturbed atom, coarse k- and q-meshes): 29 s on 16 vCPUs (AMD EPYC)."]}}